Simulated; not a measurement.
{"formula": "Ag13Al3", "space_group": "Amm2", "property": "relaxed structure and formation energy", "method": {"name": "r²SCAN", "program": "dft", "known_error": "On alloys and other crystals with few anions or none in our tests, it missed measured formation enthalpies by 0.05 eV per atom and volumes by 1.5% on average. Its competing phases and elements may have used any of our builds. Put on one zero, their energies agreed within 0.13 meV per atom in nine of ten, but about one magnetic run in fifty ended in another state."}, "notes": ["A learned potential took the relaxation's first steps, and DFT finished it. No distortion of lower symmetry was looked for, except any that an order of spins or orbitals brings, so the crystal may be unstable against one.", "The hull is built from a list of measured and predicted phases of these elements, in the same method. Most of those were relaxed by a learned potential and then loosely by DFT, which in a few left the potential's cell as it was.", "In our tests the cohesive energies of 22 transition metals missed by 0.4 eV per atom on average, and a compound carries its elements' errors in proportion.", "The states at the Fermi level are averaged over about 0.1 eV.", "A label such as Ag1 counts that element's sites, in the structure's order.", "The formation energy is relative to fcc Ag and fcc Al.", "Our list of phases has no other structure of this formula, so none was compared."], "structure": {"cell": {"a": 8.147, "b": 8.075, "c": 8.196}, "sites": [["Ag", "2a", 0, 0, 0], ["Ag", "2a", 0, 0, 0.4935], ["Ag", "2b", 0.5, 0, 0.4934], ["Ag", "4c", 0.2543, 0, 0.7453], ["Ag", "4d", 0, 0.2476, 0.2462], ["Ag", "4e", 0.5, 0.2376, 0.2422], ["Ag", "8f", 0.2536, 0.2447, 0.996], ["Al", "2b", 0.5, 0, 0.9875], ["Al", "4c", 0.2463, 0, 0.2493]], "relaxed_in": "r²SCAN", "before_relaxation": {"source": "a calculated one from the Alexandria database", "space_group": "Amm2", "cell": {"a": 8.582, "b": 7.978, "c": 8.153}, "sites": [["Ag", "2a", 0, 0, 0], ["Ag", "2a", 0, 0, 0.4923], ["Ag", "2b", 0.5, 0, 0.5], ["Ag", "4c", 0.2543, 0, 0.743], ["Ag", "4d", 0, 0.2495, 0.2458], ["Ag", "4e", 0.5, 0.2289, 0.2395], ["Ag", "8f", 0.2538, 0.2428, 0.9955], ["Al", "2b", 0.5, 0, 0.9764], ["Al", "4c", 0.2417, 0, 0.2518]]}}, "values": {"formation_energy_eV_per_atom": -0.023, "energy_above_hull_meV_per_atom": 35, "cohesive_energy_eV_per_atom": 3.03, "band_gap_eV": 0.0, "states_at_fermi_level_per_eV_per_atom": 0.29, "unenhanced_sommerfeld_coefficient_mJ_per_K2_per_mol_of_atoms": 0.69, "density_g_per_cm3": 9.14, "volume_Å3_per_atom": 16.85, "magnetic_order": "none", "dimensions_of_bonding": 3, "is_polar": true, "nearest_neighbours_Å": {"Ag–Ag": 2.81, "Ag–Al": 2.82}, "neighbours": {"Ag1, Ag2 and Ag5": "10 Ag at 2.84 to 2.94 Å and 2 Al at 2.83 to 2.86 Å [cuboctahedron]", "Ag3": "10 Ag (2 at 2.81, 6 at 2.88 and 2 at 2.94 Å) and 2 Al at 2.88 Å [cuboctahedron]", "Ag4": "1 Al at 2.82 Å and 11 Ag at 2.85 to 2.94 Å [cuboctahedron]", "Ag6": "8 Ag at 2.81 to 2.94 Å and 4 Al (2 at 2.82, 1 at 2.84 and 1 at 2.92 Å) [cuboctahedron]", "Ag7": "3 Al (1 at 2.82, 1 at 2.87 and 1 at 2.89 Å) and 9 Ag at 2.85 to 2.92 Å [cuboctahedron]", "Al1": "10 Ag (6 at 2.82, 2 at 2.84 and 2 at 2.92 Å) and 2 Al at 2.98 Å [cuboctahedron]", "Al2": "11 Ag at 2.82 to 2.89 Å and 1 Al at 2.98 Å [cuboctahedron]"}, "lowest_mixture_of_other_formulas": [{"formula": "Ag4Al", "space_group": "P2_13", "share_of_atoms": 0.938, "formation_energy_eV_per_atom": -0.062, "structure_is_by_analogy": true}, {"formula": "Ag", "share_of_atoms": 0.062}], "energy_above_that_mixture_meV_per_atom": 35}, "notes_on_the_results": {"notes": ["The relaxed crystal is itself among the listed phases, one from Alexandria.", "No lower state came from starting with parallel or opposed spins."]}, "run_times": {"relaxation_and_ground_state": ["The learned potential PET-MAD, first guess at the structure, which DFT may not use (16 atoms): 11 s on 4 vCPUs (AMD EPYC).", "r²SCAN single point, 7 runs (16 atoms): from 16 s (144 k-points, light settings) to 28 s (32 k-points, spin-polarised) on 4 vCPUs (AMD EPYC), summing to 2.7 min.", "r²SCAN single point, 5 runs: from 22 s (16 atoms, 360 k-points) to 42 s (32 atoms, 72 k-points, spin-polarised, light settings) on 16 vCPUs (AMD EPYC), summing to 2.7 min.", "r²SCAN relaxation, 2 runs (16 atoms, 5 steps): 25 s (150 k-points) and 36 s (360 k-points) on 16 vCPUs (AMD EPYC).", "r²SCAN single point with band energies (16 atoms, 192 k-points, bands at 144 k-points): 25 s on 16 vCPUs (AMD EPYC).", "Together these used 78 vCPU-minutes."]}}